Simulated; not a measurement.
{"formula": "HfO2", "space_group": "Pbca", "property": "effective masses", "method": {"name": "r²SCAN without spin–orbit coupling or phonons, as the bare bands' conductivity masses, averaged over each edge's carriers at 300 K", "program": "The DFT code and BoltzTraP2 26.3.1"}, "notes": ["A carrier's mass is the harmonic mean over directions.", "The distance to the next band is the least at one k-point, among the states within 0.1 eV of the edge.", "Coordinates of k are in the reciprocal axes of the conventional cell.", "The remaining notes are on the crystal's structure and ground state.", "The measured crystal that matches it was made under high pressure, and may be only metastable at normal pressure.", "A real form can lie above another if it is made at high pressure or temperature. DFT can also misrank two forms, as r²SCAN puts rutile above anatase, and hcp Co above bcc.", "The gap in r²SCAN is typically 20 to 30% too narrow, by our tests."], "caution": "Some of these results are doubtful; see the notes after them.", "structure": {"cell": {"a": 5.063, "b": 10.012, "c": 5.23}, "sites": [["Hf", "8c", 0.2453, 0.1155, 0.0351], ["O", "8c", 0.0023, 0.0229, 0.7385], ["O", "8c", 0.1275, 0.7102, 0.3742]], "relaxed_in": "r²SCAN", "starting_structure": "a measured one from the Crystallography Open Database"}, "values": {"electron_mass_mₑ": 1.3, "electron_masses_by_direction_mₑ": {"along b": 1.0, "along a": 1.1, "along c": 3.2}, "electron_density_of_states_mass_mₑ": 3.6, "effective_density_of_conduction_states_at_300_K_per_cm3": 1.7e+20, "conduction_bottom_at": "near k = (0.36, 0, 0.19)", "distance_to_the_next_conduction_band_eV": 0.05, "hole_mass_mₑ": 3.1, "hole_masses_by_direction_mₑ": {"along c": 1.9, "along a": 2.9, "along b": 11}, "hole_density_of_states_mass_mₑ": 5.3, "effective_density_of_valence_states_at_300_K_per_cm3": 3e+20, "valence_top_at": "Γ", "distance_to_the_next_valence_band_eV": 0.0}, "ground_state": {"method": "r²SCAN", "program": "dft", "energy_above_hull_meV_per_atom": 15, "magnetic_order": "none"}, "notes_on_the_results": {"notes": ["A check of the slopes at some points suggests that the interpolation makes the electrons about 8% too heavy.", "The remaining notes are on the crystal's structure and ground state.", "The crystal lies 15 meV per atom above another structure of this formula, a measured one (COD 1528988) in space group P2_1/c."], "on_the_method": {"known_error": "We have no test on bands as narrow as its holes', whose masses depend strongly on the functional, and whose real carriers often hop as small polarons, while in our tests the electrons' masses of 12 semiconductors were 8% off HSE06's."}}, "run_times": {"this_property": ["r²SCAN single point with band energies, 6 runs (24 atoms, 48 k-points): from 10 s (bands at 48 k-points) to 61 s (bands at 252 k-points) on 16 vCPUs (AMD EPYC), summing to 4.3 min.", "r²SCAN single point with band energies (24 atoms, 48 k-points, bands at 1 k-point): 30 s on 4 vCPUs (AMD EPYC).", "BoltzTraP2, band interpolation and Boltzmann transport (24 atoms, 11 bands, 729 irreducible k-points): 26 s on 4 vCPUs (AMD EPYC).", "Together these used 73 vCPU-minutes."]}}